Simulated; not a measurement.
{"formula": "TiCr2", "space_group": "P6_3/mmc", "property": "the elastic constants, and the bulk, shear and Young's moduli", "method": {"name": "small strains, starting from the crystal as relaxed in SCAN", "program": "VASP 6.6.1", "run_in": "SCAN", "as_run": ["VASP strained the relaxed crystal, in SCAN."], "in_general": "The cell is strained slightly along each independent direction, its atoms are relaxed, and the elastic constants are read from the stresses, in the ground state's own method and magnetic order. The moduli are Hill's means for a dense polycrystal at 0 K. They say how a perfect crystal gives at first, and nothing of when it yields or breaks. Our DFT code, VASP or ABINIT gives the forces and stresses, and our own scripts fit the constants to them. Outside our DFT code they also relax the atoms, and they correct VASP's stress for its cutoff."}, "notes": ["VASP strained the relaxed crystal, in SCAN."], "values": {"bulk_modulus_in_GPa": 218, "shear_modulus_in_GPa": 73, "Young's_modulus_in_GPa": 197}, "structure": {"cell": {"a": 4.84, "c": 7.766}, "sites": [["Ti", "4f", "1/3", "2/3", 0.0603], ["Cr", "2a", 0, 0, 0], ["Cr", "6h", 0.8302, 0.6604, 0.25]], "relaxed_in": "SCAN", "starting_structure": "a measured one from the Crystallography Open Database"}, "notes_on_the_results": {"notes": ["Elastic constants in GPa (atoms relaxed under strains of about 2%, x along a and y in the plane of a and b): C₁₁ = 340, C₁₂ = 157, C₁₃ = 162, C₃₃ = 317, C₄₄ = 55.3.", "A polycrystal, by Hill's mean: bulk modulus 218 GPa, shear modulus 73.0 GPa, Young's modulus 197 GPa, Poisson's ratio 0.35."]}, "run_times": {"this_calculation": ["The learned potential PET-OMat, finite-difference Hessian to precondition DFT's relaxation, 4 runs (12 atoms): 7 to 8 s each on 4 vCPUs (AMD EPYC), summing to 30 s.", "VASP, SCAN relaxation in a fixed cell for the elastic constants, 2 runs (12 atoms, 1,152 k-points, 2 steps): 22 min each on 16 vCPUs (AMD EPYC).", "VASP, SCAN relaxation in a fixed cell for the elastic constants, 2 runs (12 atoms, 1,152 k-points, 3 steps): 35 min to 2.1 h each on 32 vCPUs (AMD EPYC).", "Together these used 98 vCPU-hours."]}}